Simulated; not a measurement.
{"formula": "Pb2NbO2(SeO3)2Cl", "space_group": "P2_1", "property": "the gap, split-off energies, and Rashba and valley splittings of an insulator", "method": {"name": "a study of the band edges with spin–orbit coupling, starting from the crystal as relaxed in r²SCAN", "program": "dft", "settings": {"functional": "r2SCAN"}, "run_in": "r²SCAN with spin–orbit coupling", "as_run": ["The DFT code calculated the crystal again in r²SCAN with spin–orbit coupling, self-consistently and with no atom moved."], "in_general": "The DFT code finds the band edges self-consistently with spin–orbit coupling, on the ground state's structure. A Rashba or other linear coefficient is half the slope at which the spins' branches part, from where time reversal joins them. In r²SCAN, split-off energies lie typically 5% under the measurements in Carrier and Wei (arXiv:cond-mat/0403409). One giant Rashba splitting matches Sakano's photoemission (arXiv:1205.3005). The gaps are too narrow. The DFT code gives the levels and spins. Our own scripts take their differences and slopes, and take the crystal field out of a split-off energy by Hopfield's model."}, "notes": ["The DFT code calculated the crystal again in r²SCAN with spin–orbit coupling, self-consistently and with no atom moved."], "structure": {"cell": {"a": 8.656, "b": 5.429, "c": 10.803, "beta": 112.31}, "sites": [["Pb", "2a", 0.1837, 0, 0.202], ["Pb", "2a", 0.3122, 0.4523, 0.5213], ["Nb", "2a", 0.342, 0.4465, 0.9302], ["Se", "2a", 0.1142, 0.9479, 0.7932], ["Se", "2a", 0.483, 0.4443, 0.2715], ["Cl", "2a", 0.1421, 0.9306, 0.4523], ["O", "2a", 0.0918, 0.3998, 0.2654], ["O", "2a", 0.1262, 0.2184, 0.8807], ["O", "2a", 0.1759, 0.7344, 0.923], ["O", "2a", 0.3185, 0.3815, 0.1267], ["O", "2a", 0.3289, 0.505, 0.7648], ["O", "2a", 0.421, 0.6967, 0.3339], ["O", "2a", 0.4383, 0.2198, 0.3672], ["O", "2a", 0.4695, 0.1415, 0.9637]], "relaxed_in": "r²SCAN", "starting_structure": "a measured one from the Crystallography Open Database"}, "values": {"band_gap_with_spin–orbit_coupling_in_r²SCAN_in_eV": 2.76, "split-off_energy_of_the_valence_edge_in_r²SCAN_in_eV": null, "spin_splitting_at_the_valence_edge_in_r²SCAN_in_meV": 2, "linear_coefficient_of_the_valence_edge's_spin_splitting_in_r²SCAN_in_eV_Å": null, "share_of_Rashba's_pattern_in_the_valence_edge's_spins_in_r²SCAN_in_%": null, "share_of_the_valence_edge's_spins_on_one_axis_in_r²SCAN_in_%": null, "overall_share_of_the_valence_edge's_spins_on_one_axis_in_r²SCAN_in_%": null, "split-off_energy_of_the_conduction_edge_in_r²SCAN_in_eV": null, "spin_splitting_at_the_conduction_edge_in_r²SCAN_in_meV": 0, "linear_coefficient_of_the_conduction_edge's_spin_splitting_in_r²SCAN_in_eV_Å": 0.03, "share_of_Rashba's_pattern_in_the_conduction_edge's_spins_in_r²SCAN_in_%": 0, "share_of_the_conduction_edge's_spins_on_one_axis_in_r²SCAN_in_%": null, "overall_share_of_the_conduction_edge's_spins_on_one_axis_in_r²SCAN_in_%": null, "valley_splitting_of_the_valence_edge_in_r²SCAN_in_meV": 0}, "notes_on_the_results": {"notes": ["Band gap with the coupling: 2.76 eV, indirect, from a point near k = (0, 0.37, 0.5) to Γ, against 2.77 eV without it. Here k is in the reciprocal axes of the conventional cell.", "Without the coupling, neither edge is a threefold level that lies clear of the other bands, so no split-off energy is given.", "Spins at the valence edge: the band's two branches lie 1.8 meV apart. The edge lies 0.145 Å⁻¹ from the zone-boundary point k = (0, 0.5, 0.5), where time reversal makes them meet, and 23 meV higher than the band there. That is more than the splitting, so the edge has been moved by something else, and no linear coefficient describes it.", "Spins at the conduction edge: the band's two branches lie within 1 meV of each other. Near Γ they have no splitting that is linear in k, or one with a coefficient under 0.05 eV Å. The fit gives about 0.034, which is too small for this tool to resolve."]}, "run_times": {"this_calculation": ["r²SCAN+SOC single point with band energies (28 atoms, 24 k-points, with a search for the band edges over many further k-points): 1.9 min on 16 vCPUs (AMD EPYC)."]}}